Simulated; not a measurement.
{"formula": "CaAgF4", "space_group": "I4/mcm", "property": "relaxed structure and formation energy", "method": {"name": "r²SCAN", "program": "dft", "known_error": "On oxides and halides in our tests, it missed measured formation enthalpies by 0.07 eV per atom and volumes by 1% on average. Its competing phases and elements may have used any of our builds. Put on one zero, their energies agreed within 0.13 meV per atom in nine of ten, but about one magnetic run in fifty ended in another state."}, "notes": ["A learned potential took the relaxation's first steps, and DFT finished it. No distortion of lower symmetry was looked for, except any that an order of spins or orbitals brings, so the crystal may be unstable against one.", "The hull is built from a list of measured and predicted phases of these elements, in the same method. Most of those were relaxed by a learned potential and then loosely by DFT, which in a few left the potential's cell as it was.", "In our tests the cohesive energies of 22 transition metals missed by 0.4 eV per atom on average, and a compound carries its elements' errors in proportion.", "The formation energy is relative to fcc Ag, fcc Ca and F₂ molecules.", "Our list of phases has no other structure of this formula, so none was compared.", "Its gap is called direct or indirect in the zone of the magnetic cell, which is twice as large as the crystal's primitive cell and folds its bands.", "r²SCAN can choose the wrong magnetic order, or give one to a crystal that really has none."], "caution": "Some of these results are doubtful; see the notes after them.", "structure": {"cell": {"a": 5.49, "c": 10.884}, "sites": [["Ag", "4d", 0, 0.5, 0], ["Ca", "4a", 0, 0, 0.25], ["F", "16l", 0.1954, 0.6954, 0.1334]], "relaxed_in": "r²SCAN", "before_relaxation": {"source": "a calculated one, made by putting other elements into a structure from the Materials Project or the Crystallography Open Database and relaxing it with the learned potential PET-OMat", "space_group": "I4/mcm", "cell": {"a": 5.592, "c": 11.037}, "sites": [["Ag", "4d", 0, 0.5, 0], ["Ca", "4a", 0, 0, 0.25], ["F", "16l", 0.192, 0.692, 0.1347]]}}, "values": {"formation_energy_eV_per_atom": -2.798, "energy_above_hull_meV_per_atom": 0, "cohesive_energy_eV_per_atom": 4.21, "band_gap_eV": 1.41, "gap_is_direct": false, "least_direct_gap_eV": 1.43, "density_g_per_cm3": 4.54, "volume_Å3_per_atom": 13.67, "magnetic_order": "antiferromagnetic", "kind_of_order_is_decided_in_this_method": true, "net_moment_μB_per_formula_unit": 0.0, "dimensions_of_bonding": 3, "is_polar": false, "nearest_neighbours_Å": {"Ag–F": 2.1, "Ca–F": 2.36}, "neighbours": {"Ag": "8 F (4 at 2.10 and 4 at 2.78 Å)", "Ca": "8 F at 2.36 Å", "F": "2 Ag at 2.10 and 2.78 Å and 2 Ca at 2.36 Å"}, "shortest_distances_of_other_pairs_Å": {"Ag–Ca": 3.86, "Ag–Ag": 3.88, "Ca–Ca": 3.88}, "lowest_mixture_of_other_formulas": [{"formula": "AgF2", "space_group": "Pbca", "share_of_atoms": 0.5, "formation_energy_eV_per_atom": -1.328, "structure_is_from": "the Materials Project"}, {"formula": "CaF2", "space_group": "Fm-3m", "share_of_atoms": 0.5, "formation_energy_eV_per_atom": -4.245, "structure_is_from": "the Materials Project"}], "energy_above_that_mixture_meV_per_atom": -12}, "notes_on_the_results": {"notes": ["Through its 8 F, Ag shares edges with 4 Ag and 8 Ca. Through its 8 F, Ca shares edges with 8 Ag and 4 Ca.", "The relaxed crystal is itself among the listed phases, one built by analogy with a form of CaCuF₄.", "Without a U, the gap in r²SCAN of a compound with moments on an open d shell can be several times too narrow."]}, "run_times": {"relaxation_and_ground_state": ["The learned potential PET-MAD, first guess at the structure, which DFT may not use (12 atoms): 11 s on 4 vCPUs (Intel Xeon).", "r²SCAN single point, 14 runs: from 4 s (12 atoms, 36 k-points, spin-polarised, light settings) to 34 s (24 atoms, 128 k-points, spin-polarised) on 4 vCPUs, summing to 3.5 min.", "r²SCAN relaxation (12 atoms, 75 k-points, spin-polarised, 6 steps): 9 s on 4 vCPUs (AMD EPYC 9R45).", "r²SCAN single point with band energies, 2 runs (24 atoms, 128 k-points, spin-polarised): 37 s (bands at 43 k-points) and 47 s (bands at 24 k-points) on 4 vCPUs.", "Together these used 21 vCPU-minutes."]}}